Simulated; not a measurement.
{"series": "a molecule that takes the H off one passivated site (at H127, a dangling bond on Si, backed by three O) in a stack of SiO₂ on Si(110), by the molecule", "what_changes": "the molecule", "about": "These values are gathered from the members' own records, and the series may have further members that aren't given here. A pair of members is compared in the methods that have both. The methods disagree on it if two put it in opposite orders, each by more than any stated margin, and it's otherwise too close to tell if one is within that margin. Signs are counted likewise. A percentage is null where the mean size is within the margin. Agreement between methods doesn't show that they're right.", "quantities": [{"quantity": "the barrier from the start, in eV", "methods_and_checks": [{"for": ["HCl", "HF"], "about": "Plane-wave PAW DFT, with waves that fade out about a cutoff of 510 eV and end at 561, the one k-point (¼, ¼, ¼) and 0.01 eV of Gaussian smearing. A learned potential proposed each route, and r²SCAN and HSE06 each relaxed its ends and its elastic band, unless a member's note says otherwise. The other hybrids are single points on HSE06's path, and the other functionals on r²SCAN's. Each member has its own lowest route, so the partner atoms can differ, as well as what the series changes. A route has a start and an end. Each is this route's own local minimum, with the reactants or the products side by side, and their lowest form can lie well under it. A site alone was relaxed once from the clean stack's structure, with no search for lower forms. Against 10 measured activation energies of H₂'s reaction with dangling bonds and of the H's loss, with zero-point terms, HSE06 was 0.35 eV off on average (16% of their size). That missed our marks, but beat predicting no change between like cases. The others' mean misses were: HISS 0.36 eV (17%), r²SCAN 0.39 eV (18%). At the Si and Ge of a channel, its barriers counted from H₂ in the gas were on average 0.33 eV too low (21%), and its energies to free an H atom 0.48 eV too high (18%). Some of the measured barriers count from H₂ dissolved in the oxide, which could move that first error by 0.1 eV (6%) either way. Those are all in Si, SiGe, SiC or SiO₂, and no other material's, passivant's or step's energy was checked."}, {"for": ["H₂", "H₂O"], "about": "Plane-wave PAW DFT, with waves that fade out about a cutoff of 510 eV and end at 561, the one k-point (¼, ¼, ¼) and 0.01 eV of Gaussian smearing. A learned potential proposed each route, and r²SCAN and HSE06 each relaxed its ends and its elastic band, unless a member's note says otherwise. The other hybrids are single points on HSE06's path, and the other functionals on r²SCAN's. Each member has its own lowest route, so the partner atoms can differ, as well as what the series changes. A route has a start and an end. Each is this route's own local minimum, with the reactants or the products side by side, and their lowest form can lie well under it. Against 10 measured activation energies of H₂'s reaction with dangling bonds and of the H's loss, with zero-point terms, HSE06 was 0.35 eV off on average (16% of their size). That missed our marks, but beat predicting no change between like cases. The others' mean misses were: HISS 0.36 eV (17%), r²SCAN 0.39 eV (18%). At the Si and Ge of a channel, its barriers counted from H₂ in the gas were on average 0.33 eV too low (21%), and its energies to free an H atom 0.48 eV too high (18%). Some of the measured barriers count from H₂ dissolved in the oxide, which could move that first error by 0.1 eV (6%) either way. Those are all in Si, SiGe, SiC or SiO₂, and no other material's, passivant's or step's energy was checked."}], "members": [{"member": "HCl", "note": "In r²SCAN another route's start, with the reactants placed otherwise, lies 0.51 eV under this one's, so the barrier from there is that much higher.", "HSE06": 1.04, "HISS": 1.2, "r²SCAN": 1.0, "r²SCAN+rVV10": 1.0, "RPBE": 0.89}, {"member": "HF", "note": "In r²SCAN another route's start, with the reactants placed otherwise, lies 0.34 eV under this one's, so the barrier from there is that much higher.", "HSE06": 1.32, "HISS": 1.45, "r²SCAN": 1.24, "r²SCAN+rVV10": 1.24, "RPBE": 1.19}, {"member": "H₂", "note": "In HSE06 the program warned that the band's barrier is doubtful. In HSE06 the top wasn't confirmed as a saddle point of first order.", "HSE06": 2.46, "HISS": 2.63, "r²SCAN": 2.42, "r²SCAN+rVV10": 2.41, "RPBE": 2.33}, {"member": "H₂O", "note": "In HSE06 and r²SCAN an atom over 5 Å away moves by over 0.4 Å between the ends, so the energies may include a change in the stack itself. In r²SCAN another route's start, with the reactants placed otherwise, lies 0.51 eV under this one's, so the barrier from there is that much higher.", "HSE06": 0.9, "HISS": 1.02, "r²SCAN": 0.88, "r²SCAN+rVV10": 0.87, "RPBE": 0.79}], "agreement": {"margin": 0.05, "all methods": {"on_each_member's_sign": {"agree": 4, "disagree": 0}, "on_each_pair's_order": {"agree": 6, "disagree": 0}}, "HISS against HSE06": {"on_each_member's_sign": {"agree": 4, "disagree": 0}, "on_each_pair's_order": {"agree": 6, "disagree": 0}, "mean_difference": 0.145, "mean_absolute_difference_as_percent_of_the_mean_size": 10.1, "mean_absolute_difference_in_changes_between_members_as_percent_of_their_mean_size": 3.6}, "r²SCAN against HSE06": {"on_each_member's_sign": {"agree": 4, "disagree": 0}, "on_each_pair's_order": {"agree": 6, "disagree": 0}, "mean_difference": -0.045, "mean_absolute_difference_as_percent_of_the_mean_size": 3.1, "mean_absolute_difference_in_changes_between_members_as_percent_of_their_mean_size": 3.6}, "r²SCAN+rVV10 against HSE06": {"on_each_member's_sign": {"agree": 4, "disagree": 0}, "on_each_pair's_order": {"agree": 6, "disagree": 0}, "mean_difference": -0.05, "mean_absolute_difference_as_percent_of_the_mean_size": 3.5, "mean_absolute_difference_in_changes_between_members_as_percent_of_their_mean_size": 3.2}, "RPBE against HSE06": {"on_each_member's_sign": {"agree": 4, "disagree": 0}, "on_each_pair's_order": {"agree": 6, "disagree": 0}, "mean_difference": -0.13, "mean_absolute_difference_as_percent_of_the_mean_size": 9.1, "mean_absolute_difference_in_changes_between_members_as_percent_of_their_mean_size": 2.4}}}, {"quantity": "the reverse barrier, in eV", "methods_and_checks": [{"for": ["HCl", "HF"], "about": "Plane-wave PAW DFT, with waves that fade out about a cutoff of 510 eV and end at 561, the one k-point (¼, ¼, ¼) and 0.01 eV of Gaussian smearing. A learned potential proposed each route, and r²SCAN and HSE06 each relaxed its ends and its elastic band, unless a member's note says otherwise. The other hybrids are single points on HSE06's path, and the other functionals on r²SCAN's. Each member has its own lowest route, so the partner atoms can differ, as well as what the series changes. A route has a start and an end. Each is this route's own local minimum, with the reactants or the products side by side, and their lowest form can lie well under it. A site alone was relaxed once from the clean stack's structure, with no search for lower forms. Against 10 measured activation energies of H₂'s reaction with dangling bonds and of the H's loss, with zero-point terms, HSE06 was 0.35 eV off on average (16% of their size). That missed our marks, but beat predicting no change between like cases. The others' mean misses were: HISS 0.36 eV (17%), r²SCAN 0.39 eV (18%). At the Si and Ge of a channel, its barriers counted from H₂ in the gas were on average 0.33 eV too low (21%), and its energies to free an H atom 0.48 eV too high (18%). Some of the measured barriers count from H₂ dissolved in the oxide, which could move that first error by 0.1 eV (6%) either way. Those are all in Si, SiGe, SiC or SiO₂, and no other material's, passivant's or step's energy was checked."}, {"for": ["H₂", "H₂O"], "about": "Plane-wave PAW DFT, with waves that fade out about a cutoff of 510 eV and end at 561, the one k-point (¼, ¼, ¼) and 0.01 eV of Gaussian smearing. A learned potential proposed each route, and r²SCAN and HSE06 each relaxed its ends and its elastic band, unless a member's note says otherwise. The other hybrids are single points on HSE06's path, and the other functionals on r²SCAN's. Each member has its own lowest route, so the partner atoms can differ, as well as what the series changes. A route has a start and an end. Each is this route's own local minimum, with the reactants or the products side by side, and their lowest form can lie well under it. Against 10 measured activation energies of H₂'s reaction with dangling bonds and of the H's loss, with zero-point terms, HSE06 was 0.35 eV off on average (16% of their size). That missed our marks, but beat predicting no change between like cases. The others' mean misses were: HISS 0.36 eV (17%), r²SCAN 0.39 eV (18%). At the Si and Ge of a channel, its barriers counted from H₂ in the gas were on average 0.33 eV too low (21%), and its energies to free an H atom 0.48 eV too high (18%). Some of the measured barriers count from H₂ dissolved in the oxide, which could move that first error by 0.1 eV (6%) either way. Those are all in Si, SiGe, SiC or SiO₂, and no other material's, passivant's or step's energy was checked."}], "members": [{"member": "HCl", "note": "In r²SCAN another route's start, with the reactants placed otherwise, lies 0.51 eV under this one's, so the barrier from there is that much higher.", "HSE06": 2.56, "HISS": 2.71, "r²SCAN": 2.51, "r²SCAN+rVV10": 2.5, "RPBE": 2.49}, {"member": "HF", "note": "In r²SCAN another route's start, with the reactants placed otherwise, lies 0.34 eV under this one's, so the barrier from there is that much higher.", "HSE06": 2.6, "HISS": 2.78, "r²SCAN": 2.59, "r²SCAN+rVV10": 2.57, "RPBE": 2.49}, {"member": "H₂", "note": "In HSE06 the program warned that the band's barrier is doubtful. In HSE06 the top wasn't confirmed as a saddle point of first order.", "HSE06": 2.56, "HISS": 2.73, "r²SCAN": 2.5, "r²SCAN+rVV10": 2.5, "RPBE": 2.48}, {"member": "H₂O", "note": "In HSE06 and r²SCAN an atom over 5 Å away moves by over 0.4 Å between the ends, so the energies may include a change in the stack itself. In r²SCAN another route's start, with the reactants placed otherwise, lies 0.51 eV under this one's, so the barrier from there is that much higher.", "HSE06": 2.11, "HISS": 2.3, "r²SCAN": 2.14, "r²SCAN+rVV10": 2.12, "RPBE": 1.99}], "agreement": {"margin": 0.05, "all methods": {"on_each_member's_sign": {"agree": 4, "disagree": 0}, "on_each_pair's_order": {"agree": 3, "disagree": 0, "too_close_to_tell": 3}}, "HISS against HSE06": {"on_each_member's_sign": {"agree": 4, "disagree": 0}, "on_each_pair's_order": {"agree": 3, "disagree": 0, "too_close_to_tell": 3}, "mean_difference": 0.172, "mean_absolute_difference_as_percent_of_the_mean_size": 7.0, "mean_absolute_difference_in_changes_between_members_as_percent_of_their_mean_size": 8.8}, "r²SCAN against HSE06": {"on_each_member's_sign": {"agree": 4, "disagree": 0}, "on_each_pair's_order": {"agree": 3, "disagree": 0, "too_close_to_tell": 3}, "mean_difference": -0.0225, "mean_absolute_difference_as_percent_of_the_mean_size": 1.5, "mean_absolute_difference_in_changes_between_members_as_percent_of_their_mean_size": 21.1}, "r²SCAN+rVV10 against HSE06": {"on_each_member's_sign": {"agree": 4, "disagree": 0}, "on_each_pair's_order": {"agree": 3, "disagree": 0, "too_close_to_tell": 3}, "mean_difference": -0.035, "mean_absolute_difference_as_percent_of_the_mean_size": 1.6, "mean_absolute_difference_in_changes_between_members_as_percent_of_their_mean_size": 16.3}, "RPBE against HSE06": {"on_each_member's_sign": {"agree": 4, "disagree": 0}, "on_each_pair's_order": {"agree": 3, "disagree": 0, "too_close_to_tell": 3}, "mean_difference": -0.095, "mean_absolute_difference_as_percent_of_the_mean_size": 3.9, "mean_absolute_difference_in_changes_between_members_as_percent_of_their_mean_size": 12.2}}}, {"quantity": "the reaction energy, in eV", "methods_and_checks": [{"for": ["HCl", "HF"], "about": "Plane-wave PAW DFT, with waves that fade out about a cutoff of 510 eV and end at 561, the one k-point (¼, ¼, ¼) and 0.01 eV of Gaussian smearing. A learned potential proposed each route, and r²SCAN and HSE06 each relaxed its ends and its elastic band, unless a member's note says otherwise. The other hybrids are single points on HSE06's path, and the other functionals on r²SCAN's. Each member has its own lowest route, so the partner atoms can differ, as well as what the series changes. A route has a start and an end. Each is this route's own local minimum, with the reactants or the products side by side, and their lowest form can lie well under it. A site alone was relaxed once from the clean stack's structure, with no search for lower forms. Against 10 measured activation energies of H₂'s reaction with dangling bonds and of the H's loss, with zero-point terms, HSE06 was 0.35 eV off on average (16% of their size). That missed our marks, but beat predicting no change between like cases. The others' mean misses were: HISS 0.36 eV (17%), r²SCAN 0.39 eV (18%). At the Si and Ge of a channel, its barriers counted from H₂ in the gas were on average 0.33 eV too low (21%), and its energies to free an H atom 0.48 eV too high (18%). Some of the measured barriers count from H₂ dissolved in the oxide, which could move that first error by 0.1 eV (6%) either way. Those are all in Si, SiGe, SiC or SiO₂, and no other material's, passivant's or step's energy was checked."}, {"for": ["H₂", "H₂O"], "about": "Plane-wave PAW DFT, with waves that fade out about a cutoff of 510 eV and end at 561, the one k-point (¼, ¼, ¼) and 0.01 eV of Gaussian smearing. A learned potential proposed each route, and r²SCAN and HSE06 each relaxed its ends and its elastic band, unless a member's note says otherwise. The other hybrids are single points on HSE06's path, and the other functionals on r²SCAN's. Each member has its own lowest route, so the partner atoms can differ, as well as what the series changes. A route has a start and an end. Each is this route's own local minimum, with the reactants or the products side by side, and their lowest form can lie well under it. Against 10 measured activation energies of H₂'s reaction with dangling bonds and of the H's loss, with zero-point terms, HSE06 was 0.35 eV off on average (16% of their size). That missed our marks, but beat predicting no change between like cases. The others' mean misses were: HISS 0.36 eV (17%), r²SCAN 0.39 eV (18%). At the Si and Ge of a channel, its barriers counted from H₂ in the gas were on average 0.33 eV too low (21%), and its energies to free an H atom 0.48 eV too high (18%). Some of the measured barriers count from H₂ dissolved in the oxide, which could move that first error by 0.1 eV (6%) either way. Those are all in Si, SiGe, SiC or SiO₂, and no other material's, passivant's or step's energy was checked."}], "members": [{"member": "HCl", "note": "In r²SCAN another route's start, with the reactants placed otherwise, lies 0.51 eV under this one's, so the barrier from there is that much higher.", "HSE06": -1.52, "HISS": -1.5, "r²SCAN": -1.51, "r²SCAN+rVV10": -1.49, "RPBE": -1.59}, {"member": "HF", "note": "In r²SCAN another route's start, with the reactants placed otherwise, lies 0.34 eV under this one's, so the barrier from there is that much higher.", "HSE06": -1.28, "HISS": -1.34, "r²SCAN": -1.34, "r²SCAN+rVV10": -1.33, "RPBE": -1.3}, {"member": "H₂", "note": "In HSE06 the program warned that the band's barrier is doubtful. In HSE06 the top wasn't confirmed as a saddle point of first order.", "HSE06": -0.1, "HISS": -0.09, "r²SCAN": -0.09, "r²SCAN+rVV10": -0.09, "RPBE": -0.14}, {"member": "H₂O", "note": "In HSE06 and r²SCAN an atom over 5 Å away moves by over 0.4 Å between the ends, so the energies may include a change in the stack itself. In r²SCAN another route's start, with the reactants placed otherwise, lies 0.51 eV under this one's, so the barrier from there is that much higher.", "HSE06": -1.21, "HISS": -1.28, "r²SCAN": -1.26, "r²SCAN+rVV10": -1.25, "RPBE": -1.2}], "agreement": {"margin": 0.05, "all methods": {"on_each_member's_sign": {"agree": 4, "disagree": 0}, "on_each_pair's_order": {"agree": 6, "disagree": 0}}, "HISS against HSE06": {"on_each_member's_sign": {"agree": 4, "disagree": 0}, "on_each_pair's_order": {"agree": 6, "disagree": 0}, "mean_difference": -0.025, "mean_absolute_difference_as_percent_of_the_mean_size": 3.9, "mean_absolute_difference_in_changes_between_members_as_percent_of_their_mean_size": 7.9}, "r²SCAN against HSE06": {"on_each_member's_sign": {"agree": 4, "disagree": 0}, "on_each_pair's_order": {"agree": 6, "disagree": 0}, "mean_difference": -0.0225, "mean_absolute_difference_as_percent_of_the_mean_size": 3.2, "mean_absolute_difference_in_changes_between_members_as_percent_of_their_mean_size": 6.2}, "r²SCAN+rVV10 against HSE06": {"on_each_member's_sign": {"agree": 4, "disagree": 0}, "on_each_pair's_order": {"agree": 6, "disagree": 0}, "mean_difference": -0.0125, "mean_absolute_difference_as_percent_of_the_mean_size": 3.2, "mean_absolute_difference_in_changes_between_members_as_percent_of_their_mean_size": 6.7}, "RPBE against HSE06": {"on_each_member's_sign": {"agree": 4, "disagree": 0}, "on_each_pair's_order": {"agree": 6, "disagree": 0}, "mean_difference": -0.03, "mean_absolute_difference_as_percent_of_the_mean_size": 3.4, "mean_absolute_difference_in_changes_between_members_as_percent_of_their_mean_size": 6.0}}}, {"quantity": "the top's height over the separated reactants, with the site neutral, any molecule in the gas and any carrier at the band edge of Si, in eV", "methods_and_checks": [{"for": ["HCl", "HF"], "about": "Plane-wave PAW DFT, with waves that fade out about a cutoff of 510 eV and end at 561, the one k-point (¼, ¼, ¼) and 0.01 eV of Gaussian smearing. A learned potential proposed each route, and r²SCAN and HSE06 each relaxed its ends and its elastic band, unless a member's note says otherwise. The other hybrids are single points on HSE06's path, and the other functionals on r²SCAN's. Each member has its own lowest route, so the partner atoms can differ, as well as what the series changes. A route has a start and an end. Each is this route's own local minimum, with the reactants or the products side by side, and their lowest form can lie well under it. A site alone was relaxed once from the clean stack's structure, with no search for lower forms. Against 10 measured activation energies of H₂'s reaction with dangling bonds and of the H's loss, with zero-point terms, HSE06 was 0.35 eV off on average (16% of their size). That missed our marks, but beat predicting no change between like cases. The others' mean misses were: HISS 0.36 eV (17%), r²SCAN 0.39 eV (18%). At the Si and Ge of a channel, its barriers counted from H₂ in the gas were on average 0.33 eV too low (21%), and its energies to free an H atom 0.48 eV too high (18%). Some of the measured barriers count from H₂ dissolved in the oxide, which could move that first error by 0.1 eV (6%) either way. Those are all in Si, SiGe, SiC or SiO₂, and no other material's, passivant's or step's energy was checked."}, {"for": ["H₂", "H₂O"], "about": "Plane-wave PAW DFT, with waves that fade out about a cutoff of 510 eV and end at 561, the one k-point (¼, ¼, ¼) and 0.01 eV of Gaussian smearing. A learned potential proposed each route, and r²SCAN and HSE06 each relaxed its ends and its elastic band, unless a member's note says otherwise. The other hybrids are single points on HSE06's path, and the other functionals on r²SCAN's. Each member has its own lowest route, so the partner atoms can differ, as well as what the series changes. A route has a start and an end. Each is this route's own local minimum, with the reactants or the products side by side, and their lowest form can lie well under it. Against 10 measured activation energies of H₂'s reaction with dangling bonds and of the H's loss, with zero-point terms, HSE06 was 0.35 eV off on average (16% of their size). That missed our marks, but beat predicting no change between like cases. The others' mean misses were: HISS 0.36 eV (17%), r²SCAN 0.39 eV (18%). At the Si and Ge of a channel, its barriers counted from H₂ in the gas were on average 0.33 eV too low (21%), and its energies to free an H atom 0.48 eV too high (18%). Some of the measured barriers count from H₂ dissolved in the oxide, which could move that first error by 0.1 eV (6%) either way. Those are all in Si, SiGe, SiC or SiO₂, and no other material's, passivant's or step's energy was checked."}], "members": [{"member": "HCl", "note": "In r²SCAN another route's start, with the reactants placed otherwise, lies 0.51 eV under this one's, so the barrier from there is that much higher.", "HSE06": 2.32, "HISS": 2.35, "r²SCAN": 1.98, "r²SCAN+rVV10": 1.68, "RPBE": 2.87}, {"member": "HF", "note": "In r²SCAN another route's start, with the reactants placed otherwise, lies 0.34 eV under this one's, so the barrier from there is that much higher.", "HSE06": 1.52, "HISS": 1.59, "r²SCAN": 1.25, "r²SCAN+rVV10": 1.09, "RPBE": 1.77}, {"member": "H₂", "note": "In HSE06 the program warned that the band's barrier is doubtful. In HSE06 the top wasn't confirmed as a saddle point of first order.", "HSE06": 2.73, "HISS": 2.86, "r²SCAN": 2.62, "r²SCAN+rVV10": 2.51, "RPBE": 2.87}, {"member": "H₂O", "note": "In HSE06 and r²SCAN an atom over 5 Å away moves by over 0.4 Å between the ends, so the energies may include a change in the stack itself. In r²SCAN another route's start, with the reactants placed otherwise, lies 0.51 eV under this one's, so the barrier from there is that much higher.", "HSE06": 1.47, "HISS": 1.52, "r²SCAN": 1.22, "r²SCAN+rVV10": 1.01, "RPBE": 1.91}], "agreement": {"margin": 0.05, "all methods": {"on_each_member's_sign": {"agree": 4, "disagree": 0}, "on_each_pair's_order": {"agree": 4, "disagree": 1, "too_close_to_tell": 1}}, "HISS against HSE06": {"on_each_member's_sign": {"agree": 4, "disagree": 0}, "on_each_pair's_order": {"agree": 5, "disagree": 0, "too_close_to_tell": 1}, "mean_difference": 0.07, "mean_absolute_difference_as_percent_of_the_mean_size": 3.5, "mean_absolute_difference_in_changes_between_members_as_percent_of_their_mean_size": 7.0}, "r²SCAN against HSE06": {"on_each_member's_sign": {"agree": 4, "disagree": 0}, "on_each_pair's_order": {"agree": 5, "disagree": 0, "too_close_to_tell": 1}, "mean_difference": -0.242, "mean_absolute_difference_as_percent_of_the_mean_size": 12.1, "mean_absolute_difference_in_changes_between_members_as_percent_of_their_mean_size": 15.5}, "r²SCAN+rVV10 against HSE06": {"on_each_member's_sign": {"agree": 4, "disagree": 0}, "on_each_pair's_order": {"agree": 5, "disagree": 0, "too_close_to_tell": 1}, "mean_difference": -0.438, "mean_absolute_difference_as_percent_of_the_mean_size": 21.8, "mean_absolute_difference_in_changes_between_members_as_percent_of_their_mean_size": 28.2}, "RPBE against HSE06": {"on_each_member's_sign": {"agree": 4, "disagree": 0}, "on_each_pair's_order": {"agree": 4, "disagree": 0, "too_close_to_tell": 2}, "mean_difference": 0.345, "mean_absolute_difference_as_percent_of_the_mean_size": 17.2, "mean_absolute_difference_in_changes_between_members_as_percent_of_their_mean_size": 31.0}}}, {"quantity": "the reaction energy between the separated reactants and products, in eV", "methods_and_checks": ["Plane-wave PAW DFT, with waves that fade out about a cutoff of 510 eV and end at 561, the one k-point (¼, ¼, ¼) and 0.01 eV of Gaussian smearing. A learned potential proposed each route, and r²SCAN and HSE06 each relaxed its ends and its elastic band, unless a member's note says otherwise. The other hybrids are single points on HSE06's path, and the other functionals on r²SCAN's. Each member has its own lowest route, so the partner atoms can differ, as well as what the series changes. A route has a start and an end. Each is this route's own local minimum, with the reactants or the products side by side, and their lowest form can lie well under it. A site alone was relaxed once from the clean stack's structure, with no search for lower forms. Against 10 measured activation energies of H₂'s reaction with dangling bonds and of the H's loss, with zero-point terms, HSE06 was 0.35 eV off on average (16% of their size). That missed our marks, but beat predicting no change between like cases. The others' mean misses were: HISS 0.36 eV (17%), r²SCAN 0.39 eV (18%). At the Si and Ge of a channel, its barriers counted from H₂ in the gas were on average 0.33 eV too low (21%), and its energies to free an H atom 0.48 eV too high (18%). Some of the measured barriers count from H₂ dissolved in the oxide, which could move that first error by 0.1 eV (6%) either way. Those are all in Si, SiGe, SiC or SiO₂, and no other material's, passivant's or step's energy was checked."], "members": [{"member": "HCl", "note": "In r²SCAN another route's start, with the reactants placed otherwise, lies 0.51 eV under this one's, so the barrier from there is that much higher.", "HSE06": -0.4, "HISS": -0.48, "r²SCAN": -0.63, "r²SCAN+rVV10": -0.82, "RPBE": 0.0}, {"member": "HF", "note": "In r²SCAN another route's start, with the reactants placed otherwise, lies 0.34 eV under this one's, so the barrier from there is that much higher.", "HSE06": -1.25, "HISS": -1.32, "r²SCAN": -1.45, "r²SCAN+rVV10": -1.49, "RPBE": -1.11}], "agreement": {"margin": 0.05, "all methods": {"on_each_member's_sign": {"agree": 1, "disagree": 0, "too_close_to_tell": 1}, "on_each_pair's_order": {"agree": 1, "disagree": 0}}, "HISS against HSE06": {"on_each_member's_sign": {"agree": 2, "disagree": 0}, "on_each_pair's_order": {"agree": 1, "disagree": 0}, "mean_difference": -0.075, "mean_absolute_difference_as_percent_of_the_mean_size": 9.1, "mean_absolute_difference_in_changes_between_members_as_percent_of_their_mean_size": 1.2}, "r²SCAN against HSE06": {"on_each_member's_sign": {"agree": 2, "disagree": 0}, "on_each_pair's_order": {"agree": 1, "disagree": 0}, "mean_difference": -0.215, "mean_absolute_difference_as_percent_of_the_mean_size": 26.1, "mean_absolute_difference_in_changes_between_members_as_percent_of_their_mean_size": 3.5}, "r²SCAN+rVV10 against HSE06": {"on_each_member's_sign": {"agree": 2, "disagree": 0}, "on_each_pair's_order": {"agree": 1, "disagree": 0}, "mean_difference": -0.33, "mean_absolute_difference_as_percent_of_the_mean_size": 40.0, "mean_absolute_difference_in_changes_between_members_as_percent_of_their_mean_size": 21.2}, "RPBE against HSE06": {"on_each_member's_sign": {"agree": 1, "disagree": 0, "too_close_to_tell": 1}, "on_each_pair's_order": {"agree": 1, "disagree": 0}, "mean_difference": 0.27, "mean_absolute_difference_as_percent_of_the_mean_size": 32.7, "mean_absolute_difference_in_changes_between_members_as_percent_of_their_mean_size": 30.6}}}]}